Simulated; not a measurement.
{"formula": "RbCuZrS3", "space_group": "Cmcm", "property": "relaxed structure and ground state", "method": {"name": "HSEsol", "program": "dft", "in_general": "The crystal is relaxed with density functional theory in a plane-wave PAW code, using HSEsol, a hybrid of PBEsol with a quarter of exact exchange at short range, with spin. DFT starts from a learned potential's guess (PET-MAD or PET-OMat) where that lies near the starting structure, and from the starting structure too where the guess goes far. A few collinear magnetic orders are tried wherever a moment survives, and the relaxation keeps the starting symmetry unless such an order lowers it. All this is at 0 K, for perfectly ordered crystals, without zero-point energy, spin–orbit coupling, a Hubbard U or long-range dispersion forces. Here r²SCAN relaxes each crystal first and searches its magnetic orders. HSEsol then relaxes it again on a coarser k-mesh, and its energy is corrected to the usual mesh by the change that r²SCAN shows between the two. In HSE06, where we tested it, that leaves an error of about 2 meV per atom in an insulator, and up to 20 in a metal. Where both functionals give a crystal no moments and a gap of over 0.15 eV, and r²SCAN shows that the coarser mesh displaces its structure, that is corrected in the same way.", "caveats": ["HSEsol keeps HSE06's screening length, which HSE06's authors chose partly by its agreement with 13 solids' measured band gaps, and this crystal may have been among them."]}, "values": {"volume_Å3_per_atom": 22.01, "density_g_per_cm3": 4.23, "formation_energy_eV_per_atom": -1.471, "band_gap_eV": 1.45, "least_direct_gap_eV": 1.45, "magnetic_order": "none"}, "structure": {"cell": {"a": 3.73, "b": 14.576, "c": 9.717}, "sites": [["Rb", "4c", 0, 0.2565, 0.25], ["Cu", "4c", 0, 0.5342, 0.25], ["Zr", "4a", 0, 0, 0], ["S", "4c", 0, 0.9402, 0.25], ["S", "8f", 0, 0.3838, 0.5512]], "relaxed_in": "HSEsol", "starting_structure": "a calculated one from the Alexandria database", "before_relaxation": {"space_group": "Cmcm", "cell": {"a": 3.785, "b": 14.941, "c": 9.861}, "sites": [["Rb", "4c", 0, 0.2562, 0.25], ["Cu", "4c", 0, 0.5328, 0.25], ["Zr", "4a", 0, 0, 0], ["S", "4c", 0, 0.94, 0.25], ["S", "8f", 0, 0.385, 0.5535]]}}, "notes_on_the_results": {"notes": ["Relaxed RbCuZrS₃: space group Cmcm, 12 atoms in the primitive cell, 22.01 Å³ per atom, 4.23 g/cm³", "Neighbours: Rb has 8 S (2 at 3.26, 4 at 3.37 and 2 at 3.47 Å). Cu has 4 S (2 at 2.27 and 2 at 2.31 Å) and 4 Zr at 3.10 Å [CuS₄ tetrahedron, angles 107 to 116°]. Zr has 6 S (4 at 2.57 and 2 at 2.58 Å) and 4 Cu at 3.10 Å [ZrS₆ octahedron, angles 87 to 93°]. S1 has 2 Cu at 2.31 Å (107° apart), 2 Zr at 2.58 Å and 2 Rb at 3.26 Å. S2 has 1 Cu at 2.27 Å, 2 Zr at 2.57 Å and 3 Rb (2 at 3.37 and 1 at 3.47 Å). The shortest Rb–Rb distance is 3.73 Å, Cu–Cu 3.73 Å, Zr–Zr 3.73 Å and Rb–Cu 3.74 Å.", "Formation energy: −1.471 eV per atom, from bcc Rb (space group Im-3m), fcc Cu (space group Fm-3m), ω-Zr (space group P6/mmm; HSEsol puts this form 12 meV per atom lower than hcp Zr) and orthorhombic S₈ (space group Fddd).", "Magnetism: no moments. No lower state with moments came from a search in r²SCAN, or from a start with high spins in HSEsol.", "r²SCAN had relaxed the crystal to 22.74 Å³ per atom.", "Band gap (HSEsol): 1.45 eV, direct, at Γ. On this structure r²SCAN's gap is 0.85 eV, and direct."]}, "run_times": {"this_calculation": ["The learned potential PET-MAD, first guess at the structure, which DFT may not use (12 atoms): 14 s on 4 vCPUs (Intel Xeon).", "r²SCAN single point, 5 runs (12 atoms): from 6 s (48 k-points) to 14 s (48 k-points, spin-polarised) on 4 vCPUs, summing to 50 s.", "r²SCAN relaxation (12 atoms, 80 k-points, 5 steps): 17 s on 4 vCPUs (Intel Xeon 6975P-C).", "HSEsol single point, 4 runs (12 atoms, 48 k-points): from 53 s to 4.0 min (spin-polarised) on 16 vCPUs, summing to 7.5 min.", "PBEsol+U single point (12 atoms, 10 k-points, spin-polarised): 10 s on 4 vCPUs (Intel Xeon Platinum 8259CL).", "HSEsol relaxation (12 atoms, 48 k-points, 5 steps): 5.8 min on 16 vCPUs (Intel Xeon).", "r²SCAN single point with band energies (12 atoms, 120 k-points, bands at 118 k-points): 7 s on 16 vCPUs (AMD EPYC).", "r²SCAN single point with band energies (12 atoms, 120 k-points, bands at 4 k-points): 7 s on 4 vCPUs (AMD EPYC).", "HSEsol single point with band energies (12 atoms, 81 k-points, bands at 2 k-points): 1.9 min on 16 vCPUs (Intel Xeon).", "Together these used 4.2 vCPU-hours."]}}